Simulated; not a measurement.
{"formula": "Hf6RhZn5", "space_group": "Immm", "property": "plasma frequency and Fermi velocity", "method": {"name": "r²SCAN", "program": "The DFT code and BoltzTraP2 26.3.1", "known_error": "In our tests on 28 metals, its plasma frequencies missed the measured ones by 13% in the median and were mostly too high, most of all in the magnets Fe and FeSn, at 1.7 and 2.6 times the measured."}, "notes": ["BoltzTraP2 interpolated the bands from 1173 irreducible k-points. The sums over the Fermi surface are at 300 K, without spin–orbit coupling. The plasma frequency is Drude's, unscreened. All electrons are taken to have one mean free path λ, which isn't calculated. Correlations that make electrons heavier are left out."], "structure": {"cell": {"a": 4.63, "b": 6.536, "c": 13.959}, "sites": [["Hf", "4g", 0, 0.2479, 0], ["Hf", "8l", 0, 0.2511, 0.3342], ["Rh", "2b", 0, 0.5, 0.5], ["Zn", "2c", 0.5, 0.5, 0], ["Zn", "4i", 0, 0, 0.1696], ["Zn", "4j", 0.5, 0, 0.3327]], "relaxed_in": "r²SCAN", "starting_structure": "a calculated one from the Alexandria database"}, "values": {"plasma_frequency_eV": 2.26, "rms_fermi_velocity_1e5_m_per_s": 2.7, "resistivity_times_mean_free_path_1e-16_ohm_m2": 27.8, "lowest_plasma_frequency_eV": 2.12, "highest_plasma_frequency_eV": 2.44, "resistivity_times_mean_free_path_along_best_axis_1e-16_ohm_m2": 23.5, "resistivity_times_mean_free_path_along_worst_axis_1e-16_ohm_m2": 32.8}, "ground_state": {"method": "r²SCAN", "program": "dft", "energy_above_hull_meV_per_atom": 48, "magnetic_order": "none"}, "notes_on_the_results": {"notes": ["The plasma frequency is 2.44 eV along a, 2.21 along c and 2.12 along b, with a root mean square of 2.26. On their own k-mesh, these sums have 0.47 states per eV and atom at the Fermi level.", "The resistivity times λ is 23.5 × 10⁻¹⁶ Ω m² along a, 28.7 along c and 32.8 along b, with a harmonic mean of 27.8."]}, "run_times": {"this_property": ["r²SCAN single point with band energies, 7 runs (12 atoms, 192 k-points): from 16 s (bands at 66 k-points) to 58 s (bands at 1,173 k-points) on 16 vCPUs (Intel Xeon), summing to 4.2 min.", "BoltzTraP2, band interpolation and Boltzmann transport, 4 runs (12 atoms): from 2 s (6 bands, 66 irreducible k-points) to 10 s (7 bands, 1,173 irreducible k-points) on 4 vCPUs (AMD EPYC), summing to 18 s.", "Together these used 68 vCPU-minutes."]}}